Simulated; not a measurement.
{"formula": "CaSiN2", "space_group": "Pbca", "property": "an insulator's quasiparticle gap, as photoemission measures it", "method": {"name": "G₀W₀, starting from the crystal as relaxed in r²SCAN", "program": "dft", "settings": {"start": "r²SCAN"}, "as_run": ["G₀W₀ from r²SCAN, by the DFT code, on the structure that r²SCAN relaxed in the DFT code, with the screening's full dependence on frequency and without spin–orbit coupling or phonons."], "by_quantity": ["band gap, least direct gap: G₀W₀ from r²SCAN"], "in_general": "One step of many-body perturbation theory corrects a starting functional's band edges for screened exchange and correlation. Excitons, phonons and spin–orbit coupling, which usually lower absorption edges, are left out. Started from r²SCAN it averaged 0.1 eV above 24 simple solids' measured gaps, and started from HSE06 0.3, scattering by 0.2. From r²SCAN, shallow filled d levels left gaps too narrow, by 1.4 eV in CuCl and 0.5 in ZnO, probably partly because our basis is incomplete. The DFT code calculates the quasiparticle levels. Our own scripts extrapolate them in plane waves and k-points, interpolate the corrections onto the crystal's denser bands, and for heavy atoms may estimate spin–orbit coupling from its effect in r²SCAN.", "caveats": ["Those differ slightly, which adds to the error of any difference between the runs, and can by itself fail a check."]}, "notes": ["G₀W₀ from r²SCAN, by the DFT code, on the structure that r²SCAN relaxed in the DFT code, with the screening's full dependence on frequency and without spin–orbit coupling or phonons."], "caution": "Some of these results are doubtful; see the notes after them.", "structure": {"cell": {"a": 5.121, "b": 10.196, "c": 14.788}, "sites": [["Ca", "8c", 0.1521, 0.2257, 0.1875], ["Ca", "8c", 0.241, 0.509, 0.5651], ["Si", "8c", 0.1837, 0.23, 0.4373], ["Si", "8c", 0.2272, 0.5163, 0.812], ["N", "8c", 0.0949, 0.5232, 0.2156], ["N", "8c", 0.1486, 0.7231, 0.0354], ["N", "8c", 0.1953, 0.5732, 0.4091], ["N", "8c", 0.2234, 0.1799, 0.8382]], "relaxed_in": "r²SCAN", "starting_structure": "a measured one from the Crystallography Open Database"}, "values": {"band_gap_by_G₀W₀_from_r²SCAN_in_eV": 5.35, "least_direct_gap_by_G₀W₀_from_r²SCAN_in_eV": 5.37, "excess_of_the_least_direct_gap_over_the_band_gap_by_G₀W₀_from_r²SCAN_in_eV": 0.02}, "notes_on_the_results": {"notes": ["Band gap by G₀W₀: 5.35 eV, indirect, from a point near k = (0.17, 0, 0) to Γ. At their nearest, the two edges' k-points lie 0.20 Å⁻¹ apart. The least direct gap is 5.37 eV, at Γ. Here k is in the reciprocal axes of the conventional cell.", "In r²SCAN, G₀W₀'s two edge states lie 4.02 eV apart. With bare exact exchange in place of r²SCAN's exchange and correlation they would lie 12.2 eV apart, so screening takes back 6.8 eV. The quasiparticles' weights Z are 0.79 at the top and 0.83 at the bottom.", "Convergence: 8 k-points, with the screening and the empty bands cut off at 100 eV, give an unconverged 5.02 eV. Extrapolating the mesh, from 4 and 8 points, changes that by −0.01 eV. Extrapolating the basis, by runs with harder PAW files and cutoffs of up to 260 eV on a coarser mesh, and by a remainder that is fitted to higher cutoffs in small cells, changes it by +0.33 eV. An edge lies between the mesh's points, where the correction is interpolated. The numerical error is about ±0.07 eV, mostly from the basis."], "on_the_method": {"caveats": ["An edge lies between the mesh's points, where the correction is interpolated. The numerical error is about ±0.07 eV, mostly from the basis."], "uncertainty_of_the_calculation": {"band gap": "0.07 eV"}}}, "run_times": {"this_calculation": ["G₀W₀@r²SCAN quasiparticle energies with their ground state, 2 runs (64 atoms, 1,945 bands, 100 eV screening cutoff): 42 s (2 k-points) and 62 s (4 k-points) on 16 vCPUs (AMD EPYC).", "G₀W₀@r²SCAN quasiparticle energies with their ground state (64 atoms, 8 k-points, 1,945 bands, 100 eV screening cutoff): 2.3 min on 60 vCPUs (AMD EPYC).", "G₀W₀@r²SCAN quasiparticle energies with their ground state (64 atoms, 2 k-points, 2,078 bands, 105 eV screening cutoff): 15 min on 16 vCPUs (Intel Xeon).", "G₀W₀@r²SCAN quasiparticle energies with their ground state, 2 runs (64 atoms, 2 k-points): 17 min (3,908 bands, 165 eV screening cutoff) and 1.9 h (7,542 bands, 260 eV screening cutoff) on 60 vCPUs (AMD EPYC).", "r²SCAN single point with band energies (64 atoms, 16 k-points, bands at 2 k-points): 23 s on 16 vCPUs (AMD EPYC).", "Together these used 138 vCPU-hours."]}}